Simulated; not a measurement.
{"film": "amorphous In–Ga–Zn oxide (In:Ga:Zn = 5:1:6)", "defect": "one H in an oxygen vacancy", "method": "Plane-wave PAW DFT in VASP 6.6.1, with the potentials In_d, Ga_d_GW, Zn, O and H, at 450 eV, in a periodic amorphous cell of about 72 metal atoms, made self-consistent at the one k-point (¼, ¼, ¼). Each run begins with a rough one in PBEsol, which in a charged cell gives a BRMIX warning, as it starts from neutral atoms. Every run is a single point at a structure that r²SCAN relaxed in our DFT code, in a cell that a learned potential had quenched. A defect's structure is a minimum from a search about one site. It needn't be the lowest there, nor its charge the stable one. The cell has one defect for about 100 O, and a uniform background cancels any charge. Its O are matched to the perfect film's by the least movement, which also names any vacant site, and a distance from the defect is from the nearest of that site and its H. r²SCAN and LAK are meta-GGAs, and HSE06 is a screened hybrid. A shift is a core electron's binding energy, as XPS sees it, less its element's mean in the perfect cell. An initial-state shift has no hole, and is that of the depth of r²SCAN's 1s level, for the metals too. A shift with the hole comes from the cost in total energy of taking an electron from one atom's O 1s, In 3d, Ga 2p or Zn 2p shell and out of the cell, while the valence electrons relax, without spin, and the atoms and the other core electrons are held. That cost less the 1s level's depth is set against its mean over eight O, or two atoms of that metal, drawn at random from the perfect cell, and the difference is added to the initial-state shift. A defect's cell is aligned with the perfect one on the levels of the half of the atoms that lie furthest from the defect. The atoms described are any hydroxyl's O, the nearest metal to any H on metal and, where electrons are trapped, the nearby metal or pair of metals whose spheres gain most s electrons in r²SCAN. Beside an H, those must also match the metals that hold the electrons in our DFT code. If that leaves no O or no metal, the most changed one is added, which is that within 4 Å whose 1s level the defect moves most, up or down. In, Ga and Zn count as bonded to O within 2.65, 2.35 and 2.5 Å, and to H within 2.45, 2.2 and 2.25, and H to O within 1.3.", "film's_making": "The film is modelled by 7 cubic, periodic and stoichiometric cells of 162 atoms, with no surface and no hydrogen of their own. A learned potential cooled each from a melt, at 10 K/ps from 1,900 to 700 K, at no pressure. 1 more of this film's cells was dropped for beginning to crystallise. r²SCAN relaxed the cells to zero pressure, though a cube keeps a shear stress of about 1 GPa, and aged them: it put a vacancy (neutral, and +2) or a proton at each O, or a hydride beside each metal atom, relaxed, undid that and relaxed again, and kept any form that was over 0.04 eV lower with no O–O or metal–metal bond. A wider search can still find lower ones. A sputtered or ALD film isn't made so, and its structure may differ.", "known_errors": "An initial-state shift can have the wrong sign beside a defect: in our first 450 or so defects, r²SCAN's hole added 0.4 to 1.0 eV at a hydroxyl, and took 0.3 to 1.0 eV from a metal with trapped electrons, 0.2 ± 0.1 from a hydride's metal and 0.1 ± 0.2 from an O beside a vacancy. Beside a charged defect that was alone, with no free carriers, the shifts would be roughly 0.2 eV higher for each positive charge and lower for each negative one, which can be 100% of them, and that isn't added. The few drawn atoms leave the zero of the shifts with a hole unsure by about 0.04 eV, or 8% of a shift of 0.5 eV. In five defects' cells, a cutoff of 600 eV or four k-points moved r²SCAN's shifts by at most 0.01 eV, or 2% of their mean size. Between gases, such shifts were within about 5% of those of PySCF with all electrons, though each metal had only two or three gases. No larger cell was tried, and no second code has repeated a film.", "lab_check": "Against hydroxyls' measured O 1s shifts in eight crystalline hydroxides and oxyhydroxides, r²SCAN's were 14% (0.16 eV) off on average, mostly too small, which passes our bar of 25%. LAK's and HSE06's were 12% off. In amorphous InGaZnO₄, ZnGa₂O₄ and ZnAl₂O₄, seven separations of O 1s from a metal's line, less the same in that metal's own oxide, were 92% (0.23 eV) off in r²SCAN, which misses that bar, though the sources themselves scatter by 0.1 to 0.3 eV. The shifts of metal–metal bonds in GaSe and InSe had the right sign and were 33% too small, but are too few for a test. No shift at a vacancy or a hydride was checked.", "series": "XPS shifts: single H atoms in oxygen vacancies in amorphous In–Ga–Zn oxide (In:Ga:Zn = 5:1:6)", "cell": {"name": "cell 4, site 151", "atoms_with_no_defect": "In30 Ga6 Zn36 O90", "side_Å": 12.75, "film's_density_g/cm³": 6.14}, "charge": "−1", "hydrogen_is": "H on metal", "metals_about_the_vacant_site_in_the_perfect_film": "InGaZn", "atoms_within_4_Å_of_the_defect_or_described_below,_by_their_numbers_in_this_cell,_xyz_in_Å": "the vacant site: 0.19 0.75 0.08; H 161: 0.00 0.00 0.00; Ga 30: 1.38 0.11 -0.79; O 103: 1.08 1.91 1.54; In 29: -0.21 0.23 2.17; O 92: 2.00 1.81 -1.28; O 84: 1.22 -1.01 -2.25; O 108: -1.37 3.12 -0.19; Zn 50: -0.12 3.40 1.17; O 131: 0.05 -2.94 0.29; O 127: 2.97 -0.40 0.03; O 83: -2.15 -1.15 1.76; Zn 57: 0.10 -2.62 -1.64; O 122: 1.42 -0.94 2.66; Zn 48: -1.87 -2.53 0.36; In 2: 3.10 2.32 0.44; O 143: -1.84 -2.24 -1.64; Zn 63: -2.29 -0.53 -2.49; In 9: -0.96 3.15 -2.21; O 88: -2.40 1.46 -2.39; Zn 41: 3.08 -1.19 1.82; O 105: -3.77 -0.26 -0.48; O 76: 0.21 2.03 -3.56; Zn 54: 0.76 0.12 -3.82; Zn 46: -1.10 1.38 4.34", "about_this_form": ["In r²SCAN this form's highest filled level lies over the conduction edge or within 0.3 eV of it, so in a larger cell the band may take its electrons.", "The perfect film here is a lower form of the cell, to which the search for this defect led, though the drawn atoms are the first form's.", "Its H is bonded as at charge +1, and metals nearby trap the two further electrons. Except in Ga-rich films with no In, such forms nearly always lie over their site's form at +1 in HSE06, even with the Fermi level at the conduction edge."], "atoms": [{"line": "O 1s of atom 131", "is": "the most changed O within 4 Å", "neighbours_(and_how_many_O_each_metal_has)": "Zn at 1.95 Å (4 O), Zn at 1.97 Å (4 O), In at 2.03 Å (5 O)", "from_the_defect_Å": 2.95, "in_the_perfect_film": "Zn at 2.03 Å (4 O), Zn at 2.06 Å (4 O), In at 2.11 Å (5 O), In at 2.49 Å (5 O)", "moved_from_there_Å": 0.36, "initial-state_shift_in_r²SCAN_eV": -0.53, "of_which_the_change_from_the_perfect_film_eV": -0.72, "shift_with_the_hole_eV": {"r²SCAN": -0.49, "LAK": -0.48, "HSE06": -0.52}}, {"line": "Ga 2p of atom 30", "is": "the nearest metal to an H on metal", "neighbours": "O at 1.86, 1.86 and 1.87 Å; H at 1.59 Å; nearest metal In at 3.06 Å", "from_the_defect_Å": 1.59, "in_the_perfect_film": "O at 1.80, 1.84, 1.85 and 1.86 Å; nearest metal Zn at 3.07 Å", "moved_from_there_Å": 0.33, "initial-state_shift_in_r²SCAN_eV": 0.24, "of_which_the_change_from_the_perfect_film_eV": 0.43, "shift_with_the_hole_eV": {"r²SCAN": 0.07, "LAK": 0.04, "HSE06": 0.05}}, {"line": "In 3d of atom 29", "is": "a metal with a share of the trapped electrons", "neighbours": "O at 2.07, 2.20 and 2.41 Å; H at 2.19 Å; nearest metal Zn at 2.61 Å", "from_the_defect_Å": 2.18, "in_the_perfect_film": "O at 2.03, 2.05, 2.07, 2.19 and 2.49 Å; nearest metal Zn at 3.10 Å", "moved_from_there_Å": 0.86, "s_electrons_gained_in_r²SCAN": 0.17, "initial-state_shift_in_r²SCAN_eV": 0.16, "of_which_the_change_from_the_perfect_film_eV": 0.3, "shift_with_the_hole_eV": {"r²SCAN": -0.46, "LAK": -0.49, "HSE06": -0.49}}, {"line": "Zn 2p of atom 46", "is": "a metal with a share of the trapped electrons", "neighbours": "O at 1.98, 1.98 and 1.99 Å; nearest metal In at 2.61 Å", "from_the_defect_Å": 4.49, "in_the_perfect_film": "O at 1.95, 1.96, 1.97 and 1.99 Å; nearest metal Zn at 2.90 Å", "moved_from_there_Å": 0.27, "s_electrons_gained_in_r²SCAN": 0.06, "initial-state_shift_in_r²SCAN_eV": 0.22, "of_which_the_change_from_the_perfect_film_eV": 0.49, "shift_with_the_hole_eV": {"r²SCAN": -0.5, "LAK": -0.61, "HSE06": -0.56}}], "other_atoms_within_4_Å": {"columns": "the atom (and its neighbours), its distance from the defect in Å, its initial-state shift in r²SCAN, and the change in that from the perfect film, in eV", "rows": ["O 103 (In3Zn, was In2Zn2) 2.06 -0.33 -0.22", "O 92 (InGaZn) 2.50 0.10 -0.24", "O 84 (GaZn3) 2.76 0.12 -0.12", "O 108 (In2Zn) 2.85 -0.27 0.09", "Zn 50 (4 O) 2.88 0.07 -0.08", "O 127 (InGaZn) 3.00 0.19 0.07", "O 83 (InZn3) 3.01 0.24 -0.09", "Zn 57 (4 O) 3.09 -0.36 -0.29", "O 122 (InZn2) 3.16 -0.55 -0.24", "Zn 48 (4 O) 3.16 -0.21 -0.40", "In 2 (5 O, was 4 O) 3.33 0.18 -0.28", "O 143 (InZn3) 3.33 -0.10 -0.18", "Zn 63 (4 O) 3.43 -0.15 -0.04", "In 9 (5 O) 3.52 -0.01 0.04", "O 88 (In2GaZn, was InGaZn) 3.65 -0.09 0.11", "Zn 41 (4 O) 3.77 -0.25 0.06", "O 105 (InGaZn) 3.81 -0.07 0.05", "O 76 (In2Zn2) 3.86 -0.23 -0.05", "Zn 54 (5 O) 3.90 -0.05 0.03"]}, "initial-state_shifts_in_r²SCAN_of_the_cell's_89_O": {"mean_change_from_the_perfect_film_of_the_12_within_4_Å_eV": -0.13, "greatest_eV": {"here": 0.77, "at_the_same_sites_in_the_perfect_film": 0.72}, "number_over_+0.8_eV": {"here": 0, "at_the_same_sites_in_the_perfect_film": 0}}, "rough_addition_to_the_shifts_beside_the_defect_if_it_were_alone,_with_no_background_or_free_carriers,_as_a_point_charge_in_the_film's_calculated_static_permittivity_eV": -0.2, "mean_seconds_for_one_hole_on_16_vCPUs,_with_the_last_two_starting_from_r²SCAN's_orbitals": {"the start in PBEsol": 226, "r²SCAN": 412, "LAK": 508, "HSE06": 2430}, "run_times": ["r²SCAN ground state, with core levels and field gradients, in VASP, 2 runs (162 atoms): 461 to 585 s each on 16 vCPUs (Intel Xeon).", "single points with a core hole in r²SCAN, then LAK, then HSE06, in VASP, 4 runs (162 atoms): 3,198 to 3,872 s each on 16 vCPUs (AMD EPYC, Intel Xeon).", "LAK ground state, with core levels and field gradients, in VASP (162 atoms): 615 s on 16 vCPUs (Intel Xeon).", "HSE06 ground state, with core levels and field gradients, in VASP (162 atoms): 3,144 s on 16 vCPUs (AMD EPYC)."]}